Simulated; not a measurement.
{"subject": "A step of wet etching: the Ta–N bond of TaO(OH)₂–NHTaO(OH)₂, attacked in water by OH⁻, with 3 further water molecules", "context": "The cluster is a free molecule that stands for one site of the oxidised surface of a nitride of Ta, with no lattice to hold it. A metal starts with at most four neighbours here, fewer than it has in many solids, and so may react far more easily than its film. Its levels include its uptake of water, which is taken to be fast, so they aren't like for like with a nonmetal's. It can take up only the case's own few waters, which it shares with any second metal, so it may still have too few. The etchant is met in TMAH, KOH and ammonia baths. Clusters and etchants are crossed systematically, so this needn't be a workable etch, and one step's rate isn't a film's etch rate.", "cluster_smiles": "[O]=[Ta]([OH])([OH])[NH:2][Ta:1](=[O])([OH])[OH]", "etchant_smiles": "[OH-:3]", "numbered_atoms": "1 is the centre, 2 leaves it, and 3 or an atom like it attacks. Protons on N, O, S and halogens are free to move, so the names are of the starting forms.", "total_charge": -1, "method": {"search": "A learned potential (OrbMol-v2), with a correction for the solvent that we fitted to DFT, searched at random for the complexes, intermediates and saddles, with protons passing directly or by way of the other molecules. It kept only paths on which the named etchant breaks the named bond, though a water may bind the centre too, and which leave the cluster's other bonds whole. So an attack by another of the molecules, on another bond or on a capping group may be faster. It also left out structures with a further bridge to a metal, which can be much lower. Most of that search ran on a quicker network that we taught to copy the potential, which then refined the lowest. A second search tried more of the waters on each metal, and other ways of sharing them and their protons, at the minima and saddles of the likelier paths, and a third did so again at those that then seemed to decide the barrier. DFT converged those that seemed clearly lower, and ωB97M-V chose among them. B3LYP-D4 binds each of a metal's ligands about 10 kJ/mol more weakly than ωB97M-V. That, and its liking for H₃O⁺, were then allowed for in choosing those forms, the paths and the side wells. All structures are closed shells, so no path by way of radicals, or of the solid's own electrons and holes, was searched.", "structures_and_vibrations": "B3LYP-D4 in PySCF, in a C-PCM continuum of water with SMD's radii (but at least 2 Å for metals), then converged the lowest candidates, followed each saddle downhill to both its ends by relaxations in short steps, and gave the vibrations, by differences of its forces. Its basis is def2-SVP on H to F, and def2-TZVP on heavier atoms without the main groups' f functions, with diffuse functions on N, chalcogens and halogens. Every structure, vibration and energy here is from DFT or beyond. ", "energies": "Final energies are single points by PySCF, in the def2-TZVPD basis with density fitting, in SMD's continuum of water at 25 °C, with SMD18's radii for Br and I and at least 2 Å for each metal. Elements past Kr have def2's scalar-relativistic core potentials, and there is no other relativity, no spin–orbit coupling and no counterpoise correction. The second continuum is C-PCM, with 1.2 times the van der Waals radii (1.32 Å for H, and at least 2.4 Å for metals) and no surface tensions. The values in a vacuum are on the same structures. There most ions with two or more negative charges don't bind their last electrons, which only the basis holds in. CCSD(T) is a composite estimate of its basis limit in a vacuum, with ωB97M-V's solvation energy added: Hartree–Fock in quadruple zeta, MP2's correlation extrapolated from triple and quadruple zeta (both by PySCF), and Psi4's DLPNO-CCSD(T) less its local MP2 in triple zeta, with its normal cut-offs, but for a tight one on pairs and looser ones on triples. The bases are jun-cc-pV(n+d)Z for H, B to F and Al to Cl, cc-pwCVnZ for the d block, and aug-cc-pwCVnZ less its highest diffuse shell for the heavier p block, with core potentials from Cu on. The d block's outer cores and the heavier p block's d shells are correlated, and other cores are frozen. On 14 small reactions of ours, the local approximation was 0.014 eV (0.6% of their mean size) from canonical CCSD(T) on average, and at most 0.04 eV (3%), and bound every complex a little too weakly.", "charges_and_bond_orders": "Charges, Wiberg's bond orders (both in intrinsic atomic orbitals) and frontier levels are ωB97M-V's in SMD. Atoms are numbered by their lines in that point's own structure, and angles are in degrees.", "free_energies": "A free energy adds to each method's energy the zero-point and thermal terms of a rigid rotor and harmonic oscillator, with Grimme's free-rotor entropy for soft modes, at 1 mol/L. Each state is the lowest arrangement that was found for it, with no symmetry number or entropy of conformers, so values are for one bond. Changes of conformer and of hydrogen bonds, the moves of protons away from an intermediate's centre or within the reactants' and products' complexes, and a metal's uptake of water are all taken to be fast.", "barriers_and_rates": "The barrier is the largest rise in free energy along the path, from the separate reactants, their complex, or any intermediate that is reached before that rise's top. B3LYP-D4, with estimated thermal terms, judges which minima off the path are so reached. But where such a minimum seemed deep enough to raise the barrier, and its way in lay within about 30 kJ/mol of that top, ωB97M-V at 25 °C settles it for all methods. Every method's barrier is along the path that is lowest by ωB97M-V, which needn't be its own lowest. Rates are Eyring's, with no tunnelling or recrossing. The continuum is that of pure water at 25 °C at every temperature, which is a rough stand-in for a hot or concentrated bath, and its own entropy is counted in the energy. Bringing molecules together costs a gas's entropy here, so a barrier from the separate reactants probably grows too fast with temperature, by roughly 15 kJ/mol in 100 K, and these rates give no reliable activation energy."}, "known_errors": "These calculations missed their check against measurements, in every method. On 31 measured rates of molecules in water, ωB97M-V's barriers are 13 kJ/mol (17%) off on average, which is over a hundredfold in rate. It orders 49 of 53 clearly different pairs of molecules' rates rightly, but its differences are about as far off as the measured ones are large. Against 19 etch rates of Si, Ge and their compounds, each taken as one site's barrier, it's 27 kJ/mol (30%) off, and orders only 16 of 21 clear pairs rightly, so it doesn't predict selectivities. Its 22 activation energies are 30 kJ/mol (51%) too low on average. No molecule tested an oxidation, fluoride's attack on Si, or any bond of Si or Ge but Si–O, and nothing tested HfO₂, ZrO₂, a low-k film or any III–V compound but AlN. For metals, ωB97M-V's barriers are 15 kJ/mol (29%) too low on average for eight exchanges on dissolved Al and Ga. Against nine etch rates of metals' oxides they are 44 (54%) too low, and order only 8 of 14 clear pairs rightly. Water's own path also runs in such a bath, so a barrier above water's doesn't mean that this etchant slows the step. In our own tests, three new searches in place of the one, with an earlier and less thorough way of following them up, moved 102 barriers by 4 kJ/mol (6%) on average, 13 of them by over 10, and by at most 26. Converging and vibrating the structures again in a triple-zeta basis on every atom moved 21 smaller cases' barriers by 1.2 kJ/mol (1.4%) on average, and by at most 4. The forces leave out the grid's response. Adding it, on a finer grid, moved 34 structures' free energies by 0.3 kJ/mol on average (0.4% of a typical barrier), and by at most 3.", "separate_reactants": {"about": "The zero of every level is the cluster alone at 1 mol/L, and the etchant together with its waters at 1 mol/L, each in the continuum. Its metal has taken up no more water there, so the other levels include any that it then binds.", "cluster": {"centre": "Ta6", "centre's_charge": 1.95, "centre's_neighbours": [{"atoms": "Ta6–N5", "group": "NH(Ta), which leaves", "length_ang": 2.019, "bond_order": 0.9, "charge": -1.04, "hydrogen_bonds_accepted": 0}, {"atoms": "Ta6–O7", "group": "O", "length_ang": 1.756, "bond_order": 1.75, "charge": -0.79, "hydrogen_bonds_accepted": 0, "angle_from_the_leaving_atom": 105}, {"atoms": "Ta6–O8", "group": "OH", "length_ang": 1.929, "bond_order": 0.9, "charge": -0.82, "hydrogen_bonds_accepted": 0, "angle_from_the_leaving_atom": 110}, {"atoms": "Ta6–O9", "group": "OH", "length_ang": 1.929, "bond_order": 0.9, "charge": -0.82, "hydrogen_bonds_accepted": 0, "angle_from_the_leaving_atom": 110}], "highest_filled_eV": -10.154, "lowest_empty_eV": 0.555, "imaginary_modes_counted_as_real_per_cm": ["8i"]}, "etchant_with_its_waters": {"molecules": "OH⁻ + 3 H₂O", "highest_filled_eV": -9.85}}, "mechanism": "hydrolysis, in which the metal's uptake of water isn't counted as a step of its own", "lowest_path_found": [{"point": "the reactants' complex", "molecules": "Ta₂H₁₂NO₁₀⁻", "free_energy_at_25_C_kJ_per_mol": {"ωB97M-V": -176.7, "PBE0-D3(BJ)": -142.9, "r²SCAN-D4": -166.2, "LC-ωPBE-D3(BJ)": -178.4, "ωB97M-V in C-PCM": -223.7}, "energy_without_thermal_terms_by_ωB97M-V_kJ_per_mol": -268.8, "centre": "Ta6", "centre's_charge": 1.97, "centre's_neighbours": [{"atoms": "Ta6–N5", "group": "NH₂(Ta), which leaves", "length_ang": 2.262, "bond_order": 0.44, "charge": -0.97, "hydrogen_bonds_accepted": 0}, {"atoms": "Ta6–O7", "group": "OH", "length_ang": 1.988, "bond_order": 0.79, "charge": -0.86, "hydrogen_bonds_accepted": 0, "angle_from_the_leaving_atom": 176}, {"atoms": "Ta6–O8", "group": "OH", "length_ang": 1.962, "bond_order": 0.85, "charge": -0.83, "hydrogen_bonds_accepted": 0, "angle_from_the_leaving_atom": 92}, {"atoms": "Ta6–O9", "group": "OH", "length_ang": 2.027, "bond_order": 0.67, "charge": -0.84, "hydrogen_bonds_accepted": 1, "angle_from_the_leaving_atom": 90}, {"atoms": "Ta6–O10", "group": "OH", "length_ang": 1.995, "bond_order": 0.76, "charge": -0.88, "hydrogen_bonds_accepted": 0, "angle_from_the_leaving_atom": 84}, {"atoms": "Ta6–O11", "group": "OH", "length_ang": 1.939, "bond_order": 0.92, "charge": -0.83, "hydrogen_bonds_accepted": 0, "angle_from_the_leaving_atom": 80}]}, {"point": "saddle 1", "what": "Between the two ends of its descents, Ta6–N5 breaks.", "unstable_mode_per_cm": "57i", "that_mode_mostly_changes": ["N5–Ta6"], "free_energy_at_25_C_kJ_per_mol": {"ωB97M-V": -134.7, "PBE0-D3(BJ)": -105.4, "r²SCAN-D4": -128.6, "LC-ωPBE-D3(BJ)": -133.1, "ωB97M-V in C-PCM": -183.5}, "energy_without_thermal_terms_by_ωB97M-V_kJ_per_mol": -218.9, "centre": "Ta6", "centre's_charge": 1.91, "centre's_neighbours": [{"atoms": "Ta6–N5", "group": "NH₂(Ta), which leaves", "length_ang": 3.089, "bond_order": 0.07, "charge": -0.97, "hydrogen_bonds_accepted": 0}, {"atoms": "Ta6–O7", "group": "O", "length_ang": 1.773, "bond_order": 1.66, "charge": -0.83, "hydrogen_bonds_accepted": 0, "angle_from_the_leaving_atom": 177}, {"atoms": "Ta6–O8", "group": "OH", "length_ang": 2.007, "bond_order": 0.7, "charge": -0.91, "hydrogen_bonds_accepted": 0, "angle_from_the_leaving_atom": 72}, {"atoms": "Ta6–O9", "group": "OH", "length_ang": 2.056, "bond_order": 0.58, "charge": -0.86, "hydrogen_bonds_accepted": 1, "angle_from_the_leaving_atom": 80}, {"atoms": "Ta6–O10", "group": "OH", "length_ang": 1.984, "bond_order": 0.79, "charge": -0.87, "hydrogen_bonds_accepted": 0, "angle_from_the_leaving_atom": 78}, {"atoms": "Ta6–O11", "group": "OH", "length_ang": 2.014, "bond_order": 0.68, "charge": -0.85, "hydrogen_bonds_accepted": 1, "angle_from_the_leaving_atom": 77}]}, {"point": "the products' complex", "molecules": "TaH₈NO₅ + TaH₄O₅⁻", "free_energy_at_25_C_kJ_per_mol": {"ωB97M-V": -210.2, "PBE0-D3(BJ)": -182.9, "r²SCAN-D4": -207.7, "LC-ωPBE-D3(BJ)": -211.6, "ωB97M-V in C-PCM": -255.8}, "energy_without_thermal_terms_by_ωB97M-V_kJ_per_mol": -296.9, "centre": "Ta6", "centre's_charge": 1.96, "centre's_neighbours": [{"atoms": "Ta6–N5", "group": "NH₃(Ta), which leaves", "length_ang": 6.275, "bond_order": 0, "charge": -0.8, "hydrogen_bonds_accepted": 0}, {"atoms": "Ta6–O7", "group": "OH", "length_ang": 2.005, "bond_order": 0.72, "charge": -0.9, "hydrogen_bonds_accepted": 0}, {"atoms": "Ta6–O8", "group": "OH", "length_ang": 1.988, "bond_order": 0.78, "charge": -0.88, "hydrogen_bonds_accepted": 0}, {"atoms": "Ta6–O9", "group": "OH", "length_ang": 2.044, "bond_order": 0.62, "charge": -0.88, "hydrogen_bonds_accepted": 1}, {"atoms": "Ta6–O10", "group": "O", "length_ang": 1.793, "bond_order": 1.51, "charge": -0.86, "hydrogen_bonds_accepted": 1}, {"atoms": "Ta6–O11", "group": "OH", "length_ang": 1.968, "bond_order": 0.8, "charge": -0.9, "hydrogen_bonds_accepted": 0}]}], "barrier": {"at_25_C_kJ_per_mol": {"ωB97M-V": 41.9, "PBE0-D3(BJ)": 37.4, "r²SCAN-D4": 37.6, "LC-ωPBE-D3(BJ)": 45.3, "ωB97M-V in C-PCM": 40.2}, "range_over_the_methods_kJ_per_mol": 7.9, "that_range_as_percent_of_ωB97M-V's_barrier": 19, "by_ωB97M-V_it_runs": "from the reactants' complex to saddle 1", "its_parts_by_ωB97M-V_kJ_per_mol": {"energy_in_a_vacuum": 51.3, "the_continuum": -1.4, "zero_point_energy": -6.8, "thermal_enthalpy": 0.2, "minus_T_times_entropy": -1.4}, "the_same_rise_by_the_structures'_B3LYP-D4_kJ_per_mol": 35.9}, "rates": [{"celsius": 25, "barrier_by_ωB97M-V_kJ_per_mol": 41.9, "log10_of_the_rate_per_second_with_1_mol_per_L_of_etchant": {"ωB97M-V": 5.4, "PBE0-D3(BJ)": 6.2, "r²SCAN-D4": 6.2, "LC-ωPBE-D3(BJ)": 4.8, "ωB97M-V in C-PCM": 5.7}}, {"celsius": 80, "barrier_by_ωB97M-V_kJ_per_mol": 41.9, "log10_of_the_rate_per_second_with_1_mol_per_L_of_etchant": {"ωB97M-V": 6.7, "PBE0-D3(BJ)": 7.3, "r²SCAN-D4": 7.3, "LC-ωPBE-D3(BJ)": 6.2, "ωB97M-V in C-PCM": 6.9}}], "net_reaction": {"about": "That bond's reaction with the neutral reagent, between separate molecules in the continuum with no explicit water, each at 1 mol/L but for water, which is pure. Against eight measured equilibria, ωB97M-V's net reactions are 28 kJ/mol (109%) too favourable for the four in which HF replaces a borate's OH, and 6 (47%) off on average for the rest.", "smiles": "O + [O]=[Ta]([OH])([OH])[NH][Ta](=[O])([OH])[OH] >> [NH2][Ta](=[O])([OH])[OH] + [O]=[Ta]([OH])([OH])[OH]", "free_energy_at_25_C_kJ_per_mol": {"ωB97M-V": -48.8, "PBE0-D3(BJ)": -45.0, "r²SCAN-D4": -49.1, "LC-ωPBE-D3(BJ)": -49.5, "CCSD(T)": -41.9, "ωB97M-V in C-PCM": -50.9}, "energy_without_thermal_terms_by_ωB97M-V_kJ_per_mol": -28.2}, "starts_in_the_search": 11603, "series": ["MO(OH)₂–NHMO(OH)₂, in which what changes is the element M", "TaO(OH)₂–NHTaO(OH)₂ with each etchant"], "structures_ang": {"the separate cluster": ["O 1.448 -1.079 -2.802", "Ta 0.127 -0.381 -1.878", "O -1.469 -1.450 -2.061", "O -0.241 1.424 -2.452", "N 0.719 -0.368 0.050", "Ta -0.038 0.330 1.787", "O -1.573 1.060 1.346", "O -0.296 -1.123 3.030", "O 1.159 1.637 2.548", "H -1.533 -2.271 -2.574", "H 0.242 1.897 -3.149", "H 1.640 -0.805 0.201", "H -1.157 -1.457 3.326", "H 0.972 2.585 2.629"], "the reactants' complex": ["O -0.205 1.682 -2.220", "Ta -0.240 2.203 -0.300", "O 0.163 1.905 1.668", "O 1.875 1.081 -0.373", "N -1.210 0.191 -0.048", "Ta -0.344 -1.832 0.474", "O 0.490 -3.542 1.052", "O -2.007 -2.377 1.358", "O 1.294 -1.431 -0.651", "O -1.179 -2.389 -1.250", "O 0.374 -0.773 1.930", "O 1.013 3.754 -0.479", "O -1.736 3.158 -0.235", "H 0.344 0.220 1.948", "H -1.811 0.057 -0.865", "H -1.863 0.358 0.725", "H -2.736 -2.864 0.949", "H 1.369 -1.779 -1.551", "H -0.960 -1.976 -2.096", "H -0.484 2.278 2.285", "H 1.418 -3.707 0.830", "H 0.348 0.947 -2.522", "H 1.959 3.571 -0.572", "H 2.383 1.173 0.447", "H 1.744 0.091 -0.503"], "saddle 1": ["O 0.512 -0.974 1.763", "Ta -1.419 0.164 1.423", "O -1.557 0.115 3.420", "O -3.157 1.078 1.388", "N -1.104 0.224 -0.613", "Ta 1.764 0.195 -1.760", "O 3.372 0.201 -2.506", "O 0.773 1.710 -2.627", "O 1.919 -1.289 -0.344", "O 0.852 -1.113 -2.940", "O 1.934 1.440 -0.186", "O -2.093 -1.657 1.148", "O -0.192 1.668 1.441", "H -1.063 0.673 4.036", "H -1.521 -0.455 -1.250", "H -0.887 1.073 -1.134", "H 0.297 1.529 -3.450", "H 1.857 -2.195 -0.678", "H -0.050 -1.423 -2.775", "H 0.631 1.665 0.885", "H 0.392 -1.842 2.177", "H 2.778 1.453 0.289", "H -1.591 -2.425 0.841", "H 1.083 -1.129 0.926", "H -3.530 1.313 0.526"], "the products' complex": ["O 1.441 0.423 -0.224", "Ta 0.075 1.071 -1.430", "O 1.026 2.668 -2.034", "O -0.965 1.901 -0.031", "N 1.406 0.087 -3.110", "Ta -0.567 -0.738 2.789", "O -2.135 -1.449 3.818", "O 0.424 -0.783 4.511", "O 1.205 -1.218 1.890", "O -0.798 1.018 2.513", "O -1.361 -1.601 1.209", "O -1.289 1.363 -2.855", "O -0.682 -0.799 -1.315", "H 1.431 2.890 -2.883", "H 2.400 0.307 -2.996", "H 1.329 -0.933 -3.100", "H 0.797 -1.595 4.885", "H 1.985 -1.060 2.442", "H -1.100 -1.323 0.295", "H -2.936 -1.645 3.310", "H 1.147 0.391 -4.052", "H 1.393 -0.238 0.518", "H -1.985 0.747 -3.120", "H -1.344 -1.101 -1.952", "H -0.897 1.617 0.921"]}, "run_times": ["search by a learned potential (OrbMol-v2) plus a model of solvation (25 atoms): 820 s on 32 vCPUs (AMD EPYC).", "convergence of saddles, with the descents to their ends, by B3LYP-D4 in C-PCM water, in PySCF, 2 runs (25 atoms): 857 to 1,405 s each on 16 vCPUs (AMD EPYC).", "relaxation of the lowest candidates by B3LYP-D4 in C-PCM water, in PySCF, 4 runs (25 atoms): 149 to 795 s each on 16 vCPUs (AMD EPYC).", "search by a learned potential (OrbMol-v2) plus a model of solvation, 7 runs (9 to 25 atoms): 14 to 633 s each on 16 vCPUs (AMD EPYC, Intel Xeon).", "vibrations by B3LYP-D4 in C-PCM water, in PySCF, 3 runs (25 atoms): 543 to 835 s each on 32 vCPUs (AMD EPYC, Intel Xeon).", "def2-TZVPD single points in PySCF, in four functionals in SMD water, and in ωB97M-V also in C-PCM and a vacuum, 5 runs (25 atoms): 785 to 922 s each on 8 vCPUs (AMD EPYC, Intel Xeon).", "relaxation of the lowest candidates by B3LYP-D4 in C-PCM water, in PySCF (14 atoms): 260 s on 8 vCPUs (AMD EPYC).", "vibrations by B3LYP-D4 in C-PCM water, in PySCF (14 atoms): 252 s on 16 vCPUs (AMD EPYC).", "relaxation of the lowest candidates by B3LYP-D4 in C-PCM water, in PySCF, 5 runs (3 to 11 atoms): 17 to 118 s each on 4 vCPUs (AMD EPYC).", "vibrations by B3LYP-D4 in C-PCM water, in PySCF, 5 runs (3 to 11 atoms): 7 to 163 s each on 4 vCPUs (AMD EPYC, Intel Xeon).", "search by a learned potential (OrbMol-v2) plus a model of solvation, 3 runs (3 to 9 atoms): 10 to 246 s each on 4 vCPUs (AMD EPYC).", "def2-TZVPD single points in PySCF, in four functionals in SMD water, and in ωB97M-V also in C-PCM and a vacuum, 6 runs (3 to 14 atoms): 18 to 483 s each on 4 vCPUs (AMD EPYC)."]}